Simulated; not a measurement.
{"formula": "MnTaO4", "space_group": "C2/m", "property": "lattice thermal conductivity", "of": {"temperature_K": 600}, "method": {"name": "the phonons' Boltzmann equation with three-phonon, four-phonon and isotope scattering but none by spins, and wave-like tunnelling between branches, on forces from r²SCAN+U", "program": "The DFT code, phono3py 4.13 and FourPhonon 1.3, with our own scripts for the force constants", "known_error": "In our test of r²SCAN near 300 K on 7 crystals with such strongly damped phonons, it was typically a factor of 1.4 from the measured value, and mostly too low. None of those was a metal or a magnet, or held hydrogen."}, "notes": ["The crystal is taken as perfectly ordered, and any mixing of its elements on one kind of site, as in a solid solution, would usually lower the conductivity, and greatly if their masses differ widely.", "The conductivity is a mean over directions, for the perfect lattice as it is at 0 K, whether or not that survives to this temperature.", "The force constants were fitted to the forces in 118 randomly displaced supercells, with Born charges found by perturbation theory with PBEsol+U, on the crystal as relaxed in that, with a U of 3.9 eV on Mn.", "The forces are those of the antiferromagnetic state that was calculated, at 0 K. Heat that the spins carry is left out, and so is their scattering of phonons. That scattering would lower the lattice's part, above all where the spins are disordered. In our test at 300 K, MnF₂, MnO and MnTe, and NiO and Fe₂O₃ with a U, came out at 0.7 to 1.4 times their measured conductivities, but Cr₂O₃ at 3.4 times.", "The strongest bonds set the cubic forces' share, which says little of a loosely held atom.", "The carriers' medians are weighted by the heat that each mode carries, and that of the free path needn't be the product of the other two. These medians follow whichever modes still carry the heat, so more scattering can raise them.", "Branches are counted from the lowest at each wavevector.", "The phonons' mesh has 546 wavevectors, and a listed mode's share of the heat is that of all its equivalent wavevectors together. The modes nearest Γ also stand for the longer waves that the mesh misses, so their shares, and those of the lowest frequencies, depend on the mesh.", "Tunnelling between branches is in the conductivity, and is left out of the shares of the heat and of the medians.", "The heat capacity and the diffusivity too are the vibrations' alone.", "Wavevectors q are in the reciprocal axes of the conventional cell.", "The values leave out spin–orbit coupling.", "The remaining notes are on the crystal's structure and ground state.", "In our tests on oxides, the gap in r²SCAN with a U missed measured ones by 0.5 eV on average, and was about as often too wide as too narrow.", "r²SCAN+U can choose the wrong magnetic order, or give one to a crystal that really has none."], "caution": "Some of these results are doubtful; see the notes after them.", "values": {"conductivity_W_per_m_K": 3.9, "conductivity_by_axis_W_per_m_K": {"a": 2.5, "b": 5.0, "c": 3.8}, "principal_conductivities_W_per_m_K": [2.5, 4.1, 5.0], "isotopically_pure_conductivity_W_per_m_K": 3.9, "conductivity_in_100_nm_grains_W_per_m_K": 3.0, "conductivity_by_axis_within_one_100_nm_grain_W_per_m_K": {"a": 2.0, "b": 4.0, "c": 2.9}, "frequency_below_which_heat_is_carried_in_100_nm_grains_cm-1": {"50%": 80, "90%": 331}, "percent_of_heat_by_the_lowest_three_branches_in_100_nm_grains": 66, "lattice_thermal_diffusivity_mm2_per_s": 1.3, "isochoric_heat_capacity_MJ_per_m3_K": 2.97, "heat_carriers": {"median_free_path_nm": 18, "median_speed_km_per_s": 2.9, "median_lifetime_ps": 4.6, "percent_of_heat_capacity_that_carries_half_the_heat": 0.72}, "frequency_below_which_heat_is_carried_cm-1": {"50%": 65, "90%": 257}, "percent_of_heat_by_frequency_cm-1": {"0 to 50": 37, "50 to 100": 37, "100 to 150": 10, "150 to 200": 3, "200 to 250": 2, "250 to 300": 2, "300 to 350": 2, "350 to 400": 1, "400 to 450": 1, "over 450": 5}, "percent_of_heat_by_branch": {"1": 25, "2": 33, "3": 16, "4": 6, "5": 3, "6": 1, "7 to 36": 15}, "modes_that_carry_the_most_heat": [{"branch": 2, "at": "q = (0, 1/13, 0)", "equivalent_wavevectors": 2, "frequency_cm-1": 19, "speed_km_per_s": 3.0, "lifetime_ps": 97, "percent_of_heat": 3.9}, {"branch": 1, "at": "q = (0, 1/13, 0)", "equivalent_wavevectors": 2, "frequency_cm-1": 18, "speed_km_per_s": 2.8, "lifetime_ps": 110, "percent_of_heat": 3.9}, {"branch": 1, "at": "q = (1/3, 0, 0)", "equivalent_wavevectors": 2, "frequency_cm-1": 24, "speed_km_per_s": 2.6, "lifetime_ps": 67, "percent_of_heat": 3.0}, {"branch": 2, "at": "q = (0, 0, 1/7)", "equivalent_wavevectors": 2, "frequency_cm-1": 21, "speed_km_per_s": 2.6, "lifetime_ps": 71, "percent_of_heat": 2.7}, {"branch": 2, "at": "q = (1/3, 1/13, −1/7)", "equivalent_wavevectors": 4, "frequency_cm-1": 43, "speed_km_per_s": 4.6, "lifetime_ps": 11, "percent_of_heat": 2.2}, {"branch": 1, "at": "q = (0, 1/13, 1/7)", "equivalent_wavevectors": 4, "frequency_cm-1": 27, "speed_km_per_s": 2.7, "lifetime_ps": 32, "percent_of_heat": 2.2}, {"branch": 1, "at": "q = (0, 0, 1/7)", "equivalent_wavevectors": 2, "frequency_cm-1": 20, "speed_km_per_s": 2.6, "lifetime_ps": 59, "percent_of_heat": 2.1}, {"branch": 3, "at": "q = (0, 0, 1/7)", "equivalent_wavevectors": 2, "frequency_cm-1": 58, "speed_km_per_s": 7.3, "lifetime_ps": 7.0, "percent_of_heat": 2.0}], "heat_capacity_weighted_anharmonic_linewidth_percent_of_frequency": 5.8, "cubic_forces_at_classical_thermal_displacements_percent_of_harmonic": 20, "four_phonon_percent_of_heat_carrying_phonons_scattering": 11, "tunnelling_percent_of_conductivity": 17}, "structure": {"cell": {"a": 13.091, "b": 3.828, "c": 6.505, "beta": 109.33}, "sites": [["Mn", "4i", 0.1972, 0, 0.3207], ["Ta", "4i", 0.1019, 0, 0.7234], ["O", "4i", 0.05, 0, 0.3623], ["O", "4i", 0.144, 0, 0.0217], ["O", "4i", 0.251, 0, 0.6372], ["O", "4i", 0.371, 0, 0.3021]], "relaxed_in": "r²SCAN+U (U = 1.7 eV on Mn)", "starting_structure": "a calculated one from the Alexandria database"}, "ground_state": {"method": "r²SCAN+U", "program": "dft", "energy_above_hull_meV_per_atom": 23, "magnetic_order": "antiferromagnetic"}, "notes_on_the_results": {"notes": ["The direction of the lowest principal value lies 7° from a.", "The conductivity would be 11% higher without four-phonon scattering, and unchanged in the relaxation-time approximation.", "Our own correction for the longest sound waves, which phono3py's mesh samples poorly, gives 13% of the conductivity.", "The grains' walls are taken to scatter every phonon. The conductivity in grains includes 0.66 W/(m K) of tunnelling, which was calculated again with the walls' scattering added to the modes' widths. The values by axis within one grain include tunnelling.", "Tunnelling isn't calculated again for the mean values without four-phonon scattering and with one isotope of each element, but is held at 0.66 W/(m K).", "By the fitted force constants, the lowest optical mode at Γ is 83 cm⁻¹, moving the atoms mostly along b, with 95% of its kinetic energy on Ta; and the lowest mode of the waves that double the cell, at q = (0, 0, 1/2), is 51 cm⁻¹, moving the atoms mostly along b, with 78% of its kinetic energy on Ta and 16% on O. A mode can be low because its atoms are heavy, so these shares needn't show which atom is held most loosely.", "At 600 K its phonons are strongly damped. Heat then also shifts their frequencies, which is left out, and can change the value by a third or more.", "A separate calculation of its harmonic spectrum, by frozen waves, found no imaginary mode at its own wavevectors.", "The remaining notes are on the crystal's structure and ground state.", "The crystal lies 23 meV per atom above another structure of this formula, one from the Materials Project in space group P-1."]}, "run_times": {"this_property": ["Drawing of randomly displaced supercells: 2 s on 4 vCPUs (AMD EPYC).", "r²SCAN+U single point, 122 runs (spin-polarised): from 18 s (36 atoms, 12 k-points) to 3.1 min (60 atoms, 32 k-points) on 16 vCPUs (Intel Xeon), summing to 97 min.", "PBEsol+U single point, 5 runs (12 atoms, spin-polarised): from 10 s (36 k-points, light settings) to 51 s (270 k-points) on 4 vCPUs (Intel Xeon), summing to 1.8 min.", "PBEsol+U search for the lowest filling of the orbitals, 2 runs (12 atoms, 16 k-points, spin-polarised, light settings): 7 to 11 s each on 4 vCPUs (Intel Xeon).", "PBEsol+U relaxation (12 atoms, 72 k-points, spin-polarised, 6 steps): 12 s on 16 vCPUs (Intel Xeon).", "PBEsol+U single point with band energies, 3 runs (12 atoms, 270 k-points, spin-polarised): from 19 s (bands at 52 k-points) to 37 s (bands at 113 k-points) on 16 vCPUs (Intel Xeon), summing to 81 s.", "PBEsol+U DFPT permittivity and Born charges with their ground state (12 atoms, 120 k-points, further k-points of its own for the field's response, spin-polarised): 52 s on 16 vCPUs (Intel Xeon).", "phono3py and FourPhonon, phonon Boltzmann transport with three-phonon scattering and randomly sampled four-phonon processes, after a fit of force constants to given forces (12 atoms, 546 three-phonon q-points): 4.0 min on 16 vCPUs (Intel Xeon).", "Together these used 28 vCPU-hours."]}}